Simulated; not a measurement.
{"pair": "Lu–Lu", "atomic_numbers": [71, 71], "series": ["Short-range repulsion between Lu and another atom", "Short-range repulsion between two atoms of one element"], "about": "The energy of two neutral atoms as they're pushed together, over that of the separate atoms in the same method. It sets how an ion scatters and slows in plasma etching, sputtering and implantation. Each value is that of the lowest electronic state found with the nuclei at rest. A real collision can be too fast to stay in that state, and can eject electrons, and in a solid the neighbours change the last few eV.", "method": "All-electron calculations in PySCF, spin-unrestricted, with scalar relativity (spin-free X2C), Gaussian nuclei, density fitting and no spin–orbit coupling. The basis is Dyall's uncontracted all-electron triple-zeta one, to which we added even-tempered diffuse functions, and d and f functions in its gaps. It has no counterpoise correction. Of the functionals, r²SCAN is the main one, and only ωB97M-V has a term for dispersion.", "search": "At each distance r²SCAN searched the spins and the numbers of filled σ, π, δ and φ orbitals, in the like double-zeta basis, with real orbitals and the symmetry C2v. It moved one electron at a time, tried the neighbouring distances' configurations and orbitals, and tried opposite spins on the two atoms. The other methods ranked up to twelve of its configurations within 2 eV of its lowest, in that basis. Its own lowest few and each of theirs were then run in the triple-zeta basis, where each method gives its lowest. They all start from r²SCAN's orbitals, so they can miss a state that it puts higher or lacks, as where Hartree–Fock would part the two spins further, or slide into another of the same symmetry. No solution's stability was tested, so one may be a saddle point, and too high. For each free atom, up to eight within 2 eV were run in every method. A d-block atom was also run from every high-spin filling of its s and d orbitals, and of their hybrids. Under about 100 eV, Hartree–Fock then made a like search of its own for the pair, and gives the lower of its two results. MP2 and CCSD(T) weren't run on that search's states.", "correlated_methods": "CCSD(T) is unrestricted MP2 in the triple-zeta basis, plus the difference between CCSD(T) and MP2 in the double-zeta one, without its highest empty orbitals. For the pair it's the lowest over the configurations that are lowest in r²SCAN, ωB97M-V or MP2. A run with an amplitude over 0.6 has broken down, and isn't counted, for the pair or for an atom. CCSD(T) also needs the same Hartree–Fock determinant in both bases. So under 100 eV it isn't given where a jump in the difference between their MP2 correlation energies suggests otherwise, as at about 0.2% of points. MP2 and CCSD(T) correlate the outer 46 of the 142 electrons, and are given only at distances where a gap still lies between those and the rest. In MP2 tests of four heavy pairs that freeze shallow shells, that raised the repulsion by up to 4% at 20 to 110 eV, and by up to 16% at a few eV.", "formulas": "ZBL, Kr–C and Molière aren't calculations of this pair. They're the general screened Coulomb formulas that simulators of sputtering and implantation use, with the last two on Firsov's screening length, as in SDTrimSP's manual (Mutzke et al., report IPP 2019-02).", "numerical_checks": "A sample of 89 pairs was searched again, about twice as widely. Atoms with open d shells are the hardest to search, and there is one such atom in 39 of those pairs, and two in 14. Of the sample's 1845 distances, the second search was over 0.05 eV lower at 5 (at worst by 0.08 eV, for Mg–La at 2.2 Å, or 4% of its energy of 2.11 eV), and the first at 4 (at worst by 0.12 eV, for Br–Zr at 2 Å, or 7.1% of its energy of -1.67 eV). At 24 test geometries of 12 pairs, a much finer grid, exact integrals on the same density, and dropping fewer nearly dependent functions each moved r²SCAN's repulsion by at most 0.004 eV, and at most 0.7%.", "lab_check": "This sort of pair hasn't been checked against measurements, which we have only for pairs of noble gases. Pairs of noble gases missed our check against 26 curves of 14 pairs, which were fitted to the scattering of fast beams between 1954 and 1974, and mostly come from one review (Leonas, Sov. Phys. Usp. 15, 266 (1973)). At the middles of those curves, from 0.4 to 78 eV, r²SCAN's closest approach is off by a mean 5.4% (the mark was 5%, the signed mean is +3.7% and the worst 13%), CCSD(T)'s by 5.4% and the ZBL formula's by 9.7%. In its changes between pairs, of a mean 0.61 Å, r²SCAN is off by 21% (the mark was a third), with the right sign in 219 of the 222 over 0.1 Å.", "doubts": ["Some of these results are doubtful; see the notes after them."], "free_atoms_in_r²SCAN": {"Lu": {"spin": 1, "highest_filled_level_eV": -2.62}}, "energies_eV": [{"distance_Å": 0.4, "r²SCAN": 9608.7, "LDA": 9594.5, "PBE0": 9603.4, "ωB97M-V": 9608.7, "Hartree–Fock": 9596.0, "ZBL": 11437.3, "Kr–C": 9693.9, "Molière": 11913.6}, {"distance_Å": 0.45, "r²SCAN": 6634.9, "LDA": 6625.1, "PBE0": 6631.4, "ωB97M-V": 6635.9, "Hartree–Fock": 6622.9, "ZBL": 8021.8, "Kr–C": 6697.0, "Molière": 8540.1}, {"distance_Å": 0.5, "r²SCAN": 4707.4, "LDA": 4699.0, "PBE0": 4705.6, "ωB97M-V": 4709.3, "Hartree–Fock": 4702.2, "ZBL": 5756.3, "Kr–C": 4733.3, "Molière": 6211.9}, {"distance_Å": 0.6, "r²SCAN": 2417.1, "LDA": 2411.4, "PBE0": 2416.2, "ωB97M-V": 2418.4, "Hartree–Fock": 2412.4, "ZBL": 3125.0, "Kr–C": 2494.3, "Molière": 3391.2}, {"distance_Å": 0.7, "r²SCAN": 1298.3, "LDA": 1293.4, "PBE0": 1298.0, "ωB97M-V": 1300.1, "Hartree–Fock": 1296.7, "ZBL": 1788.9, "Kr–C": 1385.7, "Molière": 1907.1}, {"distance_Å": 0.8, "r²SCAN": 731.0, "LDA": 727.1, "PBE0": 731.2, "ωB97M-V": 733.1, "Hartree–Fock": 731.8, "ZBL": 1065.8, "Kr–C": 798.8, "Molière": 1095.2}, {"distance_Å": 0.9, "r²SCAN": 424.7, "LDA": 420.9, "PBE0": 425.6, "ωB97M-V": 427.6, "Hartree–Fock": 429.3, "ZBL": 655.7, "Kr–C": 472.7, "Molière": 639.1}, {"distance_Å": 1.0, "r²SCAN": 251.7, "LDA": 248.7, "PBE0": 253.1, "ωB97M-V": 254.7, "Hartree–Fock": 258.8, "ZBL": 414.6, "Kr–C": 285.1, "Molière": 377.6}, {"distance_Å": 1.1, "r²SCAN": 153.2, "LDA": 150.7, "PBE0": 154.8, "ωB97M-V": 156.1, "Hartree–Fock": 161.1, "MP2": 148.9, "CCSD(T)": 154.2, "ZBL": 268.6, "Kr–C": 174.3, "Molière": 225.3}, {"distance_Å": 1.2, "r²SCAN": 95.91, "LDA": 93.87, "PBE0": 97.68, "ωB97M-V": 98.8, "Hartree–Fock": 103.3, "MP2": 92.61, "CCSD(T)": 97.49, "ZBL": 177.8, "Kr–C": 107.8, "Molière": 135.6}, {"distance_Å": 1.3, "r²SCAN": 60.71, "LDA": 58.94, "PBE0": 62.3, "ωB97M-V": 63.35, "Hartree–Fock": 67.89, "MP2": 58.45, "CCSD(T)": 62.64, "ZBL": 120.1, "Kr–C": 67.21, "Molière": 82.16}, {"distance_Å": 1.4, "r²SCAN": 38.85, "LDA": 37.26, "PBE0": 40.33, "ωB97M-V": 41.32, "Hartree–Fock": 45.61, "MP2": 37.13, "CCSD(T)": 40.81, "ZBL": 82.54, "Kr–C": 42.19, "Molière": 50.08}, {"distance_Å": 1.5, "r²SCAN": 25.1, "LDA": 23.66, "PBE0": 26.42, "ωB97M-V": 27.37, "Hartree–Fock": 31.2, "MP2": 23.88, "CCSD(T)": 26.96, "ZBL": 57.64, "Kr–C": 26.64, "Molière": 30.68}, {"distance_Å": 1.6, "r²SCAN": 16.35, "LDA": 15.06, "PBE0": 17.52, "ωB97M-V": 18.41, "Hartree–Fock": 21.71, "MP2": 15.58, "CCSD(T)": 18.06, "ZBL": 40.82, "Kr–C": 16.9, "Molière": 18.88}, {"distance_Å": 1.8, "r²SCAN": 7.067, "LDA": 5.844, "PBE0": 7.879, "ωB97M-V": 8.371, "Hartree–Fock": 10.71, "MP2": 6.347, "CCSD(T)": 8.183, "ZBL": 21.22, "Kr–C": 6.882, "Molière": 7.233}, {"distance_Å": 2.0, "r²SCAN": 2.873, "LDA": 1.85, "PBE0": 3.395, "ωB97M-V": 3.836, "Hartree–Fock": 5.306, "MP2": 2.404, "CCSD(T)": 3.581, "ZBL": 11.46, "Kr–C": 2.839, "Molière": 2.805}, {"distance_Å": 2.2, "r²SCAN": 0.781, "LDA": 0.115, "PBE0": 1.171, "ωB97M-V": 1.586, "Hartree–Fock": 2.624, "MP2": 0.892, "CCSD(T)": 1.349, "ZBL": 6.358, "Kr–C": 1.183, "Molière": 1.099}, {"distance_Å": 2.4, "r²SCAN": -0.34, "LDA": -0.991, "PBE0": -0.101, "ωB97M-V": 0.501, "Hartree–Fock": 1.013, "MP2": 0.002, "CCSD(T)": 0.146, "ZBL": 3.602, "Kr–C": 0.497, "Molière": 0.434}, {"distance_Å": 2.6, "r²SCAN": -1.053, "LDA": -1.596, "PBE0": -0.943, "ωB97M-V": -0.716, "Hartree–Fock": -0.135, "MP2": -0.865, "CCSD(T)": -1.004, "ZBL": 2.071, "Kr–C": 0.21, "Molière": 0.173}], "closest_approach": {"about": "The turning point of a head-on collision with that energy in the centre-of-mass frame, by interpolating each method's energies.", "values": [{"energy_eV": 1, "distance_Å": {"r²SCAN": 2.172, "LDA": 2.083, "PBE0": 2.222, "ωB97M-V": 2.304, "Hartree–Fock": 2.402, "MP2": 2.181, "CCSD(T)": 2.25, "ZBL": 2.869, "Kr–C": 2.239, "Molière": 2.22}, "formulas'_errors_in_%_of_r²SCAN's_distance": {"ZBL": 32.1, "Kr–C": 3.1, "Molière": 2.2}, "of_the_methods_but_Hartree–Fock": {"spread_in_%_of_r²SCAN's_distance": 10.2, "against_ZBL": "all stop the atoms closer together"}}, {"energy_eV": 3, "distance_Å": {"r²SCAN": 1.991, "LDA": 1.923, "PBE0": 2.027, "ωB97M-V": 2.059, "Hartree–Fock": 2.165, "MP2": 1.954, "CCSD(T)": 2.041, "ZBL": 2.466, "Kr–C": 1.987, "Molière": 1.986}, "formulas'_errors_in_%_of_r²SCAN's_distance": {"ZBL": 23.8, "Kr–C": -0.2, "Molière": -0.3}, "of_the_methods_but_Hartree–Fock": {"spread_in_%_of_r²SCAN's_distance": 6.8, "against_ZBL": "all stop the atoms closer together"}}, {"energy_eV": 10, "distance_Å": {"r²SCAN": 1.717, "LDA": 1.689, "PBE0": 1.74, "ωB97M-V": 1.754, "Hartree–Fock": 1.82, "MP2": 1.7, "CCSD(T)": 1.749, "ZBL": 2.045, "Kr–C": 1.716, "Molière": 1.732}, "formulas'_errors_in_%_of_r²SCAN's_distance": {"ZBL": 19.1, "Kr–C": -0.1, "Molière": 0.9}, "of_the_methods_but_Hartree–Fock": {"spread_in_%_of_r²SCAN's_distance": 3.8, "against_ZBL": "all stop the atoms closer together"}}, {"energy_eV": 30, "distance_Å": {"r²SCAN": 1.459, "LDA": 1.448, "PBE0": 1.47, "ωB97M-V": 1.477, "Hartree–Fock": 1.511, "MP2": 1.448, "CCSD(T)": 1.474, "ZBL": 1.693, "Kr–C": 1.474, "Molière": 1.505}, "formulas'_errors_in_%_of_r²SCAN's_distance": {"ZBL": 16.0, "Kr–C": 1.0, "Molière": 3.1}, "of_the_methods_but_Hartree–Fock": {"spread_in_%_of_r²SCAN's_distance": 2.0, "against_ZBL": "all stop the atoms closer together"}}, {"energy_eV": 100, "distance_Å": {"r²SCAN": 1.191, "LDA": 1.186, "PBE0": 1.195, "ωB97M-V": 1.197, "Hartree–Fock": 1.208, "MP2": 1.184, "CCSD(T)": 1.194, "ZBL": 1.348, "Kr–C": 1.216, "Molière": 1.261}, "formulas'_errors_in_%_of_r²SCAN's_distance": {"ZBL": 13.2, "Kr–C": 2.1, "Molière": 5.8}, "of_the_methods_but_Hartree–Fock": {"spread_in_%_of_r²SCAN's_distance": 1.2, "against_ZBL": "all stop the atoms closer together"}}, {"energy_eV": 300, "distance_Å": {"r²SCAN": 0.966, "LDA": 0.964, "PBE0": 0.967, "ωB97M-V": 0.968, "Hartree–Fock": 0.97, "ZBL": 1.074, "Kr–C": 0.99, "Molière": 1.044}, "formulas'_errors_in_%_of_r²SCAN's_distance": {"ZBL": 11.2, "Kr–C": 2.5, "Molière": 8.1}, "of_the_methods_but_Hartree–Fock": {"spread_in_%_of_r²SCAN's_distance": 0.4, "against_ZBL": "all stop the atoms closer together"}}, {"energy_eV": 1000, "distance_Å": {"r²SCAN": 0.745, "LDA": 0.744, "PBE0": 0.745, "ωB97M-V": 0.745, "Hartree–Fock": 0.744, "ZBL": 0.813, "Kr–C": 0.759, "Molière": 0.817}, "formulas'_errors_in_%_of_r²SCAN's_distance": {"ZBL": 9.2, "Kr–C": 1.9, "Molière": 9.7}, "of_the_methods_but_Hartree–Fock": {"spread_in_%_of_r²SCAN's_distance": 0.1, "against_ZBL": "all stop the atoms closer together"}}, {"energy_eV": 3000, "distance_Å": {"r²SCAN": 0.567, "LDA": 0.566, "PBE0": 0.567, "ωB97M-V": 0.567, "Hartree–Fock": 0.567, "ZBL": 0.607, "Kr–C": 0.57, "Molière": 0.621}, "formulas'_errors_in_%_of_r²SCAN's_distance": {"ZBL": 7.1, "Kr–C": 0.6, "Molière": 9.6}, "of_the_methods_but_Hartree–Fock": {"spread_in_%_of_r²SCAN's_distance": 0.1, "against_ZBL": "all stop the atoms closer together"}}]}, "momentum_transfer_cross_section": {"about": "The classical scattering integral of 1 − cos θ over the impact area, at that energy in the centre-of-mass frame, by our own quadrature. A calculated curve counts only where it's positive, so the pair's attraction is left out. The nuclear stopping is the energy that the moving atom loses to one at rest, integrated over the impact area, and so is that area times half its loss in a head-on collision. It's for the elements' mean masses, and leaves out electronic stopping.", "values": [{"energy_eV": 100, "area_Å²": {"r²SCAN": 5.03, "LDA": 5.0, "PBE0": 5.08, "ωB97M-V": 5.1, "Hartree–Fock": 5.23, "MP2": 4.97, "CCSD(T)": 5.08, "ZBL": 6.52, "Kr–C": 5.2, "Molière": 5.53}, "formulas'_errors_in_%_of_r²SCAN's_area": {"ZBL": 29.6, "Kr–C": 3.3, "Molière": 9.8}, "nuclear_stopping": {"Lu on Lu": {"energy_in_the_laboratory_eV": 200, "eV_Å²": {"r²SCAN": 503.0, "ZBL": 652.0}}}}, {"energy_eV": 300, "area_Å²": {"r²SCAN": 3.36, "LDA": 3.34, "PBE0": 3.37, "ωB97M-V": 3.37, "Hartree–Fock": 3.4, "ZBL": 4.2, "Kr–C": 3.53, "Molière": 3.87}, "formulas'_errors_in_%_of_r²SCAN's_area": {"ZBL": 25.1, "Kr–C": 5.0, "Molière": 15.4}, "nuclear_stopping": {"Lu on Lu": {"energy_in_the_laboratory_eV": 600, "eV_Å²": {"r²SCAN": 1010.0, "ZBL": 1260.0}}}}, {"energy_eV": 1000, "area_Å²": {"r²SCAN": 2.05, "LDA": 2.04, "PBE0": 2.05, "ωB97M-V": 2.05, "Hartree–Fock": 2.05, "ZBL": 2.47, "Kr–C": 2.14, "Molière": 2.44}, "formulas'_errors_in_%_of_r²SCAN's_area": {"ZBL": 20.5, "Kr–C": 4.5, "Molière": 19.5}, "nuclear_stopping": {"Lu on Lu": {"energy_in_the_laboratory_eV": 2000, "eV_Å²": {"r²SCAN": 2050.0, "ZBL": 2470.0}}}}, {"energy_eV": 3000, "area_Å²": {"r²SCAN": 1.22, "LDA": 1.22, "PBE0": 1.22, "ωB97M-V": 1.22, "Hartree–Fock": 1.22, "ZBL": 1.42, "Kr–C": 1.25, "Molière": 1.47}, "formulas'_errors_in_%_of_r²SCAN's_area": {"ZBL": 16.5, "Kr–C": 2.5, "Molière": 20.8}, "nuclear_stopping": {"Lu on Lu": {"energy_in_the_laboratory_eV": 6000, "eV_Å²": {"r²SCAN": 3660.0, "ZBL": 4260.0}}}}]}, "electronic_states": {"about": "In r²SCAN. The screening is the energy as a share of the bare nuclei's repulsion. The spin is the excess of electrons with one spin over those with the other, or 2S. Where S² is well over S(S + 1), the determinant mixes several spin states, and its spin needn't be the true ground state's. Other methods' spins are given where their lowest configuration's differs. A dipole is positive if the second atom's end is. The next configuration's energy is over the lowest's, and is given only where one that was run lies within 1 eV. It has to differ in its numbers of σ, π, δ or φ electrons, or of doubly filled orbitals.", "values": [{"distance_Å": 0.4, "screening": 0.0529, "electrons": "48 σ, 58 π, 28 δ, 8 φ", "spin": 2, "S²": 2.02, "highest_filled_level_eV": -2.96, "starts_tried": 18}, {"distance_Å": 0.45, "screening": 0.0411, "electrons": "48 σ, 58 π, 28 δ, 8 φ", "spin": 2, "S²": 2.01, "highest_filled_level_eV": -2.56, "next_configuration_eV": 0.59, "starts_tried": 17}, {"distance_Å": 0.5, "screening": 0.0324, "electrons": "48 σ, 58 π, 28 δ, 8 φ", "spin": 2, "S²": 2.02, "highest_filled_level_eV": -4.93, "starts_tried": 16}, {"distance_Å": 0.6, "screening": 0.02, "electrons": "46 σ, 60 π, 28 δ, 8 φ", "spin": 0, "S²": 0.0, "highest_filled_level_eV": -5.98, "starts_tried": 11}, {"distance_Å": 0.7, "screening": 0.0125, "electrons": "48 σ, 58 π, 28 δ, 8 φ", "spin": 2, "S²": 2.01, "highest_filled_level_eV": -5.03, "next_configuration_eV": 0.84, "starts_tried": 16}, {"distance_Å": 0.8, "screening": 0.00806, "electrons": "48 σ, 58 π, 28 δ, 8 φ", "spin": 2, "S²": 2.01, "highest_filled_level_eV": -4.59, "next_configuration_eV": 0.35, "starts_tried": 17}, {"distance_Å": 0.9, "screening": 0.00527, "electrons": "50 σ, 56 π, 28 δ, 8 φ", "spin": 0, "S²": 0.0, "highest_filled_level_eV": -4.16, "spin_in_other_methods": {"Hartree–Fock": 2}, "next_configuration_eV": 0.32, "starts_tried": 18}, {"distance_Å": 1.0, "screening": 0.00347, "electrons": "50 σ, 56 π, 28 δ, 8 φ", "spin": 0, "S²": 0.0, "highest_filled_level_eV": -4.71, "starts_tried": 16}, {"distance_Å": 1.1, "screening": 0.00232, "electrons": "50 σ, 56 π, 28 δ, 8 φ", "spin": 0, "S²": 0.0, "highest_filled_level_eV": -3.61, "next_configuration_eV": 0.62, "starts_tried": 16}, {"distance_Å": 1.2, "screening": 0.00159, "electrons": "50 σ, 57 π, 27 δ, 8 φ", "spin": 2, "S²": 2.01, "highest_filled_level_eV": -3.38, "spin_in_other_methods": {"LDA": 0, "PBE0": 4, "ωB97M-V": 4, "Hartree–Fock": 4, "MP2": 0, "CCSD(T)": 0}, "next_configuration_eV": 0.14, "starts_tried": 17}, {"distance_Å": 1.3, "screening": 0.00109, "electrons": "50 σ, 58 π, 26 δ, 8 φ", "spin": 4, "S²": 6.01, "highest_filled_level_eV": -3.43, "next_configuration_eV": 0.47, "starts_tried": 24}, {"distance_Å": 1.4, "screening": 0.000749, "electrons": "50 σ, 58 π, 26 δ, 8 φ", "spin": 4, "S²": 6.01, "highest_filled_level_eV": -3.21, "next_configuration_eV": 0.62, "starts_tried": 22}, {"distance_Å": 1.5, "screening": 0.000519, "electrons": "50 σ, 58 π, 26 δ, 8 φ", "spin": 4, "S²": 6.02, "highest_filled_level_eV": -2.84, "next_configuration_eV": 0.61, "starts_tried": 24}, {"distance_Å": 1.6, "screening": 0.00036, "electrons": "50 σ, 58 π, 26 δ, 8 φ", "spin": 4, "S²": 6.02, "highest_filled_level_eV": -2.61, "next_configuration_eV": 0.41, "starts_tried": 23}, {"distance_Å": 1.8, "screening": 0.000175, "electrons": "51 σ, 58 π, 25 δ, 8 φ", "spin": 4, "S²": 6.02, "highest_filled_level_eV": -2.95, "spin_in_other_methods": {"LDA": 0, "PBE0": 0, "ωB97M-V": 0, "MP2": 0, "CCSD(T)": 0}, "next_configuration_eV": 0.09, "starts_tried": 26}, {"distance_Å": 2.0, "screening": 7.92e-05, "electrons": "50 σ, 60 π, 24 δ, 8 φ", "spin": 0, "S²": 0.0, "highest_filled_level_eV": -2.31, "spin_in_other_methods": {"PBE0": 2, "ωB97M-V": 2, "Hartree–Fock": 4}, "next_configuration_eV": 0.0, "starts_tried": 19}, {"distance_Å": 2.2, "screening": 2.37e-05, "electrons": "51 σ, 59 π, 24 δ, 8 φ", "spin": 0, "S²": 1.13, "highest_filled_level_eV": -3.36, "spin_in_other_methods": {"LDA": 2, "PBE0": 4, "ωB97M-V": 2, "Hartree–Fock": 4, "CCSD(T)": 2}, "next_configuration_eV": 0.03, "starts_tried": 18}, {"distance_Å": 2.4, "screening": -1.12e-05, "electrons": "52 σ, 58 π, 24 δ, 8 φ", "spin": 4, "S²": 6.02, "highest_filled_level_eV": -3.36, "spin_in_other_methods": {"ωB97M-V": 0, "Hartree–Fock": 2}, "next_configuration_eV": 0.05, "starts_tried": 27}, {"distance_Å": 2.6, "screening": -3.77e-05, "electrons": "52 σ, 58 π, 24 δ, 8 φ", "spin": 2, "S²": 2.73, "highest_filled_level_eV": -3.56, "next_configuration_eV": 0.19, "starts_tried": 23}]}, "convergence_with_the_basis": [{"distance_Å": 0.6, "r²SCAN_eV": {"double_zeta": 2438.0, "triple_zeta": 2417.1, "quadruple_zeta": 2412.3}, "triple_over_quadruple_in_%": 0.2}, {"distance_Å": 1.0, "r²SCAN_eV": {"double_zeta": 256.4, "triple_zeta": 251.7, "quadruple_zeta": 249.9}, "triple_over_quadruple_in_%": 0.7}, {"distance_Å": 1.5, "r²SCAN_eV": {"double_zeta": 25.05, "triple_zeta": 25.1, "quadruple_zeta": 24.88}, "triple_over_quadruple_in_%": 0.9}, {"distance_Å": 2.0, "r²SCAN_eV": {"double_zeta": 2.822, "triple_zeta": 2.873, "quadruple_zeta": 2.872}, "triple_over_quadruple_in_%": 0.1}], "against_VASP": {"about": "How close VASP's PAW files can come. These are other runs than those above: r²SCAN without spin and with Fermi smearing of 0.3 eV, for the pair and its atoms, so that both codes treat spin and occupations alike. The values are free energies. VASP had its PBE-made files, a cubic box of 11 Å and the stated cutoff. Its error is against PySCF with all electrons, and includes those of its frozen cores, its overlapping spheres, its cutoff and its box, and that of PySCF's basis. The box's reached 3.5% in tests with Cs, at 3 eV. VASP's error is given as a percentage only where the all-electron repulsion is over 3 eV. A null is a run that didn't converge or finish, as VASP's may not where its spheres overlap far.", "values": [{"distance_Å": 1.2, "all_electrons_eV": 95.97, "VASP_eV": {"Lu_3 at 400 eV": 83.97, "Lu at 400 eV": 236.9, "Lu at 900 eV": 236.2}, "error_in_%": {"Lu_3 at 400 eV": -12.5, "Lu at 400 eV": 146.8, "Lu at 900 eV": 146.1}}, {"distance_Å": 1.3, "all_electrons_eV": 61.21, "VASP_eV": {"Lu_3 at 400 eV": 59.76, "Lu at 400 eV": 149.5, "Lu at 900 eV": 149.2}, "error_in_%": {"Lu_3 at 400 eV": -2.4, "Lu at 400 eV": 144.2, "Lu at 900 eV": 143.7}}, {"distance_Å": 1.4, "all_electrons_eV": 39.55, "VASP_eV": {"Lu_3 at 400 eV": 42.21, "Lu at 400 eV": 90.96, "Lu at 900 eV": 90.9}, "error_in_%": {"Lu_3 at 400 eV": 6.7, "Lu at 400 eV": 130.0, "Lu at 900 eV": 129.8}}, {"distance_Å": 1.5, "all_electrons_eV": 25.75, "VASP_eV": {"Lu_3 at 400 eV": 29.35, "Lu at 400 eV": 52.94, "Lu at 900 eV": 52.91}, "error_in_%": {"Lu_3 at 400 eV": 14.0, "Lu at 400 eV": 105.6, "Lu at 900 eV": 105.5}}, {"distance_Å": 1.6, "all_electrons_eV": 16.8, "VASP_eV": {"Lu_3 at 400 eV": 19.98, "Lu at 400 eV": 30.23, "Lu at 900 eV": 30.21}, "error_in_%": {"Lu_3 at 400 eV": 19.0, "Lu at 400 eV": 80.0, "Lu at 900 eV": 79.9}}, {"distance_Å": 1.8, "all_electrons_eV": 7.048, "VASP_eV": {"Lu_3 at 400 eV": 8.587, "Lu at 400 eV": 9.863, "Lu at 900 eV": 9.858}, "error_in_%": {"Lu_3 at 400 eV": 21.8, "Lu at 400 eV": 39.9, "Lu at 900 eV": 39.9}}, {"distance_Å": 2.0, "all_electrons_eV": 2.792, "VASP_eV": {"Lu_3 at 400 eV": 3.227, "Lu at 400 eV": 3.405, "Lu at 900 eV": 3.406}}, {"distance_Å": 2.2, "all_electrons_eV": 0.844, "VASP_eV": {"Lu_3 at 400 eV": 0.892, "Lu at 400 eV": 1.043, "Lu at 900 eV": 1.036}}, {"distance_Å": 2.4, "all_electrons_eV": -0.158, "VASP_eV": {"Lu_3 at 400 eV": -0.152, "Lu at 400 eV": -0.053, "Lu at 900 eV": -0.055}}]}, "notes_on_the_results": {"doubts": ["At 1.5, 1.6, 1.8 Å MP2 is over 1.5 eV and over 10% from CCSD(T), so its second order isn't enough there."]}, "run_times": ["a free atom's levels in PySCF, in r²SCAN and then Hartree–Fock, to choose its frozen core (1 atoms): 18 s on 16 vCPUs (AMD EPYC).", "all-electron runs of a free atom in PySCF: a search of its configurations in r²SCAN, and then LDA, PBE0, ωB97M-V, Hartree–Fock, MP2 and CCSD(T) (1 atoms): 147 s on 16 vCPUs (AMD EPYC).", "all-electron runs of the pair at each distance in PySCF: a search of its configurations in r²SCAN, and then LDA, PBE0, ωB97M-V, Hartree–Fock, MP2 and CCSD(T) (2 atoms): 47,146 s on 32 vCPUs (AMD EPYC).", "a search of the pair's configurations, in all-electron Hartree–Fock in PySCF (2 atoms): 16,738 s on 32 vCPUs (AMD EPYC).", "all-electron runs of a free atom in PySCF, from each high-spin filling of its s and d orbitals: r²SCAN, LDA, PBE0, ωB97M-V, Hartree–Fock, MP2 and CCSD(T) (1 atoms): 289 s on 16 vCPUs (Intel Xeon).", "all-electron r²SCAN single points without spin in PySCF, of the pair and its atoms (2 atoms): 868 s on 16 vCPUs (AMD EPYC)."]}